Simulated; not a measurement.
{"formula": "ScZnGa4", "space_group": "Immm", "property": "Bader charges", "method": {"name": "r²SCAN, with Bader's analysis of the density", "program": "our DFT code", "known_error": "In our tests on over 100 crystals, our DFT code's and VASP's mean charges of an element differed by 0.01 e in the median, and by about 0.3 e at most, in perchlorates, where our DFT code's match a calculation with all the electrons."}, "notes": ["A Bader charge is not an oxidation state: in a salt it's usually smaller, and in an alloy it also counts how the atoms share the space.", "Our own script averages the atoms' charges, and gives any maximum of the density on a bond between two like atoms of a non-metal or metalloid to those atoms.", "Electrons between the atoms, as in an electride, count as an atom's unless the density has a maximum there."], "structure": {"cell": {"a": 4.142, "b": 5.799, "c": 8.463}, "sites": [["Sc", "2a", 0, 0, 0], ["Zn", "2d", 0.5, 0, 0.5], ["Ga", "8l", 0, 0.2392, 0.3373]], "relaxed_in": "r²SCAN", "starting_structure": "a calculated one from the Alexandria database"}, "values": {"mean_charges_e": {"Sc": 1.43, "Zn": -0.03, "Ga": -0.35}, "mean_basin_volumes_Å3": {"Sc": 11.6, "Zn": 15.9, "Ga": 18.5}}, "ground_state": {"method": "r²SCAN", "program": "our DFT code", "energy_above_hull_meV_per_atom": 63, "magnetic_order": "none"}, "run_times": {"this_property": ["Our DFT code, r²SCAN single point with Bader charges (6 atoms, 864 k-points): 14 s on 4 vCPUs (AMD EPYC)."]}}